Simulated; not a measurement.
{"formula": "Sr3Sc2TeO9", "space_group": "P-3m1", "property": "band gap under pressure", "method": {"name": "r²SCAN, from cells of slightly less and more volume with the shape and atoms relaxed, at 0 K", "program": "dft", "known_error": "In our tests of r²SCAN on nine mostly stiff crystals without moments, the gap's dE/d ln V was on average 1.0 eV from the measured one and its dE/dP 7 meV per GPa, though a soft crystal's error per GPa can be many times that."}, "notes": ["The slopes leave out spin–orbit coupling, which can change them.", "The remaining notes are on the crystal's structure and ground state.", "The gap in r²SCAN is typically 20 to 30% too narrow, by our tests."], "caution": "Some of these results are doubtful; see the notes after them.", "values": {"gap_slope_with_pressure_meV_per_GPa": 54.4, "gap_slope_with_log_volume_eV": -7.96, "least_direct_gap_slope_with_log_volume_eV": -7.86, "hydrostatic_bulk_modulus_GPa": 146}, "structure": {"cell": {"a": 5.71, "c": 7.01}, "sites": [["Sr", "1a", 0, 0, 0], ["Sr", "2d", "1/3", "2/3", 0.3109], ["Sc", "2d", "1/3", "2/3", 0.8385], ["Te", "1b", 0, 0, 0.5], ["O", "3e", 0.5, 0, 0], ["O", "6i", 0.1582, 0.8418, 0.6572]], "relaxed_in": "r²SCAN", "starting_structure": "a guess, made by putting other elements into another crystal's structure, and relaxing or resizing it with learned potentials"}, "ground_state": {"method": "r²SCAN", "program": "dft", "energy_above_hull_meV_per_atom": 0, "band_gap_eV": 4.13, "band_gap_with_spin_orbit_eV": 4.13, "magnetic_order": "none"}, "notes_on_the_results": {"notes": ["With 2% less and more volume (steps of 0.02 in ln V), and the shape and atoms relaxed, the pressure changes by +3.06 and −2.79 GPa, which is a bulk modulus of 146 GPa. Each 1% of volume changes a by 0.34% and c by 0.32%.", "The r²SCAN gap changes by +164 meV when squeezed and by −154 meV when stretched, so dE/d ln V is −7.96 eV and dE/dP is 54.4 meV per GPa.", "The least direct gap changes by +163 meV when squeezed and by −152 meV when stretched, so its dE/d ln V is −7.86 eV and its dE/dP is 53.7 meV per GPa.", "Its elastic constants didn't settle whether the structure is mechanically stable, and these results are for it with its symmetry kept."]}, "run_times": {"this_property": ["r²SCAN relaxation in a fixed cell, 5 runs (15 atoms, 243 k-points): from 10 s (3 steps) to 16 s (5 steps) on 16 vCPUs (AMD EPYC), summing to 62 s.", "r²SCAN single point with band energies, 3 runs (15 atoms, 4×4×4 k-mesh): from 14 s (bands at 36 k-points) to 20 s (bands at 51 k-points) on 4 vCPUs (AMD EPYC), summing to 50 s.", "Together these used 20 vCPU-minutes."]}}